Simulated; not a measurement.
{"property": "core-level binding energies and their shifts (XPS)", "surface": "amorphous SiO₂ with 4.1 OH per nm²", "species": "What this step leaves on the surface.", "step": "Later ligand exchange, on amorphous SiO₂ with 4.1 OH per nm²: first AlMe₂(OiPr) monomer binds at O–H and loses Me as CH₄; and in this step the grafted group loses Me as CH₄ to another O–H", "equation": "O–H* + O–AlMe(OiPr)* → (O)₂Al(OiPr)* + CH₄", "notation": "A star marks what is bound to the surface. The atoms before a grafted atom count the surface's hydrogens that its ligands have taken, and it may be bonded to more. Me is methyl and OiPr is isopropoxo.", "molecules": ["AlMe₂(OiPr), isopropoxodimethylaluminium (DMAI)", "CH₄, methane"], "structure_from": "r²SCAN+rVV10 in our DFT code relaxed it, after a search with a learned potential. In that functional the step's energy is -0.20 eV, where a negative one is downhill. That doesn't show that the step occurs, and the product may have lower forms.", "series": ["Core levels after a step on several surfaces: first AlMe₂(OiPr) monomer binds at X–H and loses Me as CH₄; and in this step the grafted group loses Me as CH₄ to another X–H, changing the surface", "Core levels after a step on amorphous SiO₂ with 4.1 OH per nm²: first a precursor of Al binds at O–H and loses Me as CH₄; and in this step the grafted group loses Me as CH₄ to another O–H, changing the rest of the precursor", "Core levels after a step on amorphous SiO₂ with 4.1 OH per nm²: AlMe₂(OiPr) monomer loses one Me after another, the first as it arrives from the gas, changing the number of ligands already lost"], "slab": "The slab was cut from a glass that the learned potential PET-MAD-S 1.6 quenched from the melt, and that r²SCAN+rVV10 relaxed to zero stress. Its lower part is held, and the cut bonds there are capped with H or OH. That potential chose which silanols to condense, and annealed the top, and r²SCAN+rVV10 then chose among several forms. Here its cell has 61 O, 29 Si, 17 H, Al and 3 C in all, on 1.45 nm², which makes 0.69 of the added species per nm². This is one patch of 1.5 nm² of one glass, whose sites differ from each other and from other patches'. It has strained small rings, and hollows about 5 Å deep. The clean face is metastable, as a rearranged form of a slab of 101 atoms lies about 1.6 eV lower in r²SCAN+rVV10.", "definition": "A binding energy is the energy that takes one electron out of that atom's core shell, with the other electrons relaxed and the nuclei held, as in the main line of an X-ray photoelectron spectrum (XPS). It counts from the clean face's vacuum level, with the substrate's own lines held where they are on the clean face, as spectra are aligned in practice. A measured spectrum counts from the sample's Fermi level, and so lies several eV lower, so it's the distances between the lines here, the substrate's included, that compare with one. A shift is this line less the other, so that a positive one is a higher binding energy. Its initial-state part is the change in the depth of the shell's Kohn–Sham level without a hole, and its final-state part is the rest, which is negative where the hole is better screened. Satellites, multiplets and vibrations are left out.", "method": "Plane-wave PAW DFT in VASP 6.6.1, in r²SCAN, HSE06 and PBEsol, all on that one structure, with a cutoff of 450 eV, real-space projectors, Gaussian smearing of 0.05 eV, the Γ point, and the Coulomb kernel cut off across the vacuum. The PAW files are O, Si_GW, H, Al_GW and C. Each energy is the difference of two self-consistent total energies, with and without the hole (ΔSCF). The hole is spherical and has no spin, and the rest of the core is frozen. The runs have no spin. The electron leaves the slab. Our own classical correction turns the thin slab, with a hole in every cell, into a thick solid with one hole. It treats the hole as a charge in a layered dielectric (after Komsa and Pasquarello, Phys. Rev. Lett. 110, 095505, 2013), whose permittivity is the slab's own answer to a field in r²SCAN. With a hole the bands' fillings are held, with few or no empty bands, so VASP's warnings of too few bands and of their order are expected. The energy is minimised until a step gains under 3 meV, or for at most 16 steps (twice, if those still gain over 30), in PBEsol from the ground state's orbitals, and then in each other functional from the last one's. That aims at the state which grows out of the ground state, though where the hole pulls an empty level down, electrons can drift into it. Charges are Bader's, from critic2, and count the hole's own. They're only a rough guide to a shift, since a hole makes its atom's basin swell, and the border between two atoms of one element moves easily. So a species' gain of Bader electrons overstates what the hole draws from the slab, most of all where its atom is bonded to the surface. A bond here is a distance within about 0.4 Å of the sum of two covalent radii. For H that is 0.3 Å, so a line's fragment may be named without an H that bridges to the surface.", "scale": "The calculation gives only differences, so each functional is made to match one measured line of each element, which no shift depends on: Al 2p3/2 at 72.7 eV from the Fermi level in aluminium (as given by Preobrajenski et al., 2021), with HSE06 made to match r²SCAN on AlCl3 gas instead; O 1s at 539.9 eV in H2O gas (as given by Ozaki et al., 2016); C 1s at 290.84 eV in CH4 gas (as given by Wang and Chong, 2025); Si 2p3/2 at 107.1 eV in SiH4 gas (our estimate from the 107.3 eV that Ozaki et al., 2016 give for Si 2p, which we take for the doublet's centre). ", "known_errors": "Our lab check was on OH, water and small molecules on oxides, half of them on TiO₂. r²SCAN missed 14 measured shifts between two lines of one element in one sample by 0.30 eV on average, or 11% of their mean size (HSE06 by 0.31 eV and PBEsol by 0.29 eV), and by 1.1 at most, and had the right sign in 14 of the 14 of 0.2 eV or more. It missed 4 distances between lines of unlike elements by 0.34 eV on average, or 0.16% (HSE06 by 0.26 eV and PBEsol by 0.53 eV), and by 0.5 at most. That met our own marks. It had no case like this one, with such a species on this sort of substrate, so these values' errors may be larger. The scale of Al is set in a metallic crystal, and carries over to other materials less well. On such scales r²SCAN's binding energies of gases were off from measurements by -0.1 to +0.1 eV for Sn, -1.2 to -0.3 eV for Ti, -1.1 to -0.3 eV for Cr, +0.3 to +0.4 eV for Fe and +0.2 to +0.9 eV for Co (at most 0.3%), and no other element was tested. A distance between such a line and another element's has that error too, and shifts between like compounds should be surer. On the molecules by which we chose the PAW files, r²SCAN's shifts differed on average from those of all-electron PySCF, whose whole core relaxes, by 0.15 eV for Al (6%; 6 molecules; 0.09 eV in the final-state part alone), 0.03 eV for O (2%; 8 molecules; 0.05 eV in the final-state part alone), 0.05 eV for C (1%; 10 molecules; 0.03 eV in the final-state part alone) and 0.18 eV for Si (7%; 6 molecules; 0.11 eV in the final-state part alone). In tests on a few insulators and semiconductors, a line moved by 0.03 eV on average and 0.16 at most with the holes twice as far apart, at the same coverage (21 holes, in PBEsol); by 0.03 eV on average and 0.10 at most with a thicker slab (9 holes, in PBEsol); by 0.01 eV on average and 0.08 at most with a finer k-mesh (15 holes, in PBEsol); by 0.03 eV on average and 0.13 at most with a cutoff of 600 eV and exact projectors (9 holes, in r²SCAN). Between our thin slabs of one compound, the distance of the substrate's own lines from each other varies by up to about 0.4 eV (0.7 in SrTiO₃). No shift of a surface species from a free molecule was checked against measurements, and such a one also has the error of the face's vacuum level. The lines are for this coverage, and include the field of the species in the other cells. In three PBEsol tests outside metals, a quarter of the coverage moved a line by 0.14 to 0.37 eV, or 14 to 27% of the species' change to the vacuum level. A line also depends on its structure: bonds 0.02 Å shorter moved one molecule's Hf 4f by 0.22 eV.", "substrate": {"about": "Its own lines are of a hole on one atom near the clean slab's middle, which is only 5 Å under its outermost atoms, moved by their initial-state shifts to the mean of that element's atoms there.", "binding_energy_eV": {"Si 2p3/2": {"r²SCAN": 108.86, "HSE06": 108.91, "PBEsol": 108.59}, "O 1s": {"r²SCAN": 538.2, "HSE06": 538.17, "PBEsol": 538.16}}, "standard_deviation_of_those_atoms'_levels_in_r²SCAN_eV": {"Si": 0.18, "O": 0.16}, "electronic_permittivity_in_the_slab's_middle_in_r²SCAN": 2.3, "change_of_the_vacuum_level_from_the_clean_face's_in_r²SCAN_eV": -0.47}, "lines": [{"line": "Al 2p3/2", "atom": "Al1", "which_is": "Al in C3H7AlO, bonded to O, and to 3 O of the surface", "atoms_like_it_with_itself": 1, "bond_lengths_ang": {"O": [1.71], "surface O": [1.7, 1.75, 1.94]}, "height_over_the_clean_face's_outermost_heavy_atom_ang": 0.2, "binding_energy_eV": {"r²SCAN": 80.48, "HSE06": 80.47, "PBEsol": 80.28}, "shifts": [{"from": "free AlMe2(OiPr)'s Al bonded to O and 2 C", "eV": {"r²SCAN": 1.04, "HSE06": 1.04, "PBEsol": 0.91}, "initial-state_part_in_r²SCAN_eV": 1.5, "final-state_part_in_r²SCAN_eV": -0.46}], "in_r²SCAN": {"bader_charge_without_and_with_the_hole_e": [2.48, 2.95], "species'_gain_of_bader_electrons_with_the_hole": 0.37, "correction_for_the_hole's_images_already_included_eV": 2.41}}, {"line": "O 1s", "atom": "O2", "which_is": "O in C3H7AlO, bonded to C and Al", "atoms_like_it_with_itself": 1, "bond_lengths_ang": {"C": [1.43], "Al": [1.71]}, "hydrogen_bonds": ["accepted from O, 1.85 Å from the H"], "height_over_the_clean_face's_outermost_heavy_atom_ang": 1.4, "binding_energy_eV": {"r²SCAN": 537.51, "HSE06": 537.48, "PBEsol": 537.61}, "shifts": [{"from": "the substrate's own line", "eV": {"r²SCAN": -0.7, "HSE06": -0.69, "PBEsol": -0.56}, "initial-state_part_in_r²SCAN_eV": -0.6, "final-state_part_in_r²SCAN_eV": -0.1}, {"from": "free AlMe2(OiPr)'s O bonded to C and Al", "eV": {"r²SCAN": 0.71, "HSE06": 0.73, "PBEsol": 0.69}, "initial-state_part_in_r²SCAN_eV": 1.25, "final-state_part_in_r²SCAN_eV": -0.54}], "in_r²SCAN": {"bader_charge_without_and_with_the_hole_e": [-1.39, -0.78], "species'_gain_of_bader_electrons_with_the_hole": 0.14, "correction_for_the_hole's_images_already_included_eV": 2.55}}, {"line": "C 1s", "atom": "C3", "which_is": "C in C3H7AlO, bonded to H, O and 2 C", "atoms_like_it_with_itself": 1, "bond_lengths_ang": {"H": [1.1], "O": [1.43], "C": [1.52, 1.52]}, "height_over_the_clean_face's_outermost_heavy_atom_ang": 2.6, "binding_energy_eV": {"r²SCAN": 292.49, "HSE06": 292.54, "PBEsol": 292.5}, "shifts": [{"from": "free AlMe2(OiPr)'s C bonded to H, O and 2 C", "eV": {"r²SCAN": 0.59, "HSE06": 0.6, "PBEsol": 0.56}, "initial-state_part_in_r²SCAN_eV": 1.05, "final-state_part_in_r²SCAN_eV": -0.46}], "in_r²SCAN": {"bader_charge_without_and_with_the_hole_e": [0.53, -0.54], "species'_gain_of_bader_electrons_with_the_hole": 0.09, "correction_for_the_hole's_images_already_included_eV": 2.65}}, {"line": "C 1s", "atom": "C4", "which_is": "C in C3H7AlO, bonded to 3 H and C", "atoms_like_it_with_itself": 2, "bond_lengths_ang": {"H": [1.09, 1.09, 1.09], "C": [1.52]}, "height_over_the_clean_face's_outermost_heavy_atom_ang": 3.5, "binding_energy_eV": {"r²SCAN": 290.71, "HSE06": 290.73, "PBEsol": 290.71}, "shifts": [{"from": "free AlMe2(OiPr)'s C bonded to 3 H and C", "eV": {"r²SCAN": 0.42, "HSE06": 0.43, "PBEsol": 0.39}, "initial-state_part_in_r²SCAN_eV": 0.84, "final-state_part_in_r²SCAN_eV": -0.42}], "in_r²SCAN": {"bader_charge_without_and_with_the_hole_e": [0.03, -1.12], "species'_gain_of_bader_electrons_with_the_hole": 0.06, "range_of_the_like_atoms'_initial-state_shifts_from_this_one_eV": [0.0, 0.26], "correction_for_the_hole's_images_already_included_eV": 2.7}}, {"line": "O 1s", "atom": "O5", "which_is": "surface O bonded to H and Si, and to Al of the species", "atoms_like_it_with_itself": 1, "bond_lengths_ang": {"H": [0.97], "Si": [1.72], "species Al": [1.94]}, "hydrogen_bonds": ["donated to O, 2.07 Å from the H"], "height_over_the_clean_face's_outermost_heavy_atom_ang": -1.5, "binding_energy_eV": {"r²SCAN": 539.55, "HSE06": 539.55, "PBEsol": 539.43}, "shifts": [{"from": "the substrate's own line", "eV": {"r²SCAN": 1.34, "HSE06": 1.38, "PBEsol": 1.26}, "initial-state_part_in_r²SCAN_eV": 1.1, "final-state_part_in_r²SCAN_eV": 0.24}], "in_r²SCAN": {"bader_charge_without_and_with_the_hole_e": [-1.54, null], "correction_for_the_hole's_images_already_included_eV": 2.3}}, {"line": "O 1s", "atom": "O6", "which_is": "surface O bonded to Si, and to Al of the species", "atoms_like_it_with_itself": 2, "bond_lengths_ang": {"Si": [1.59], "species Al": [1.75]}, "height_over_the_clean_face's_outermost_heavy_atom_ang": -0.5, "binding_energy_eV": {"r²SCAN": 537.34, "HSE06": 537.34, "PBEsol": 537.38}, "shifts": [{"from": "the substrate's own line", "eV": {"r²SCAN": -0.87, "HSE06": -0.83, "PBEsol": -0.78}, "initial-state_part_in_r²SCAN_eV": -1.0, "final-state_part_in_r²SCAN_eV": 0.13}], "in_r²SCAN": {"bader_charge_without_and_with_the_hole_e": [-1.59, -0.86], "range_of_the_like_atoms'_initial-state_shifts_from_this_one_eV": [0.0, 0.08], "correction_for_the_hole's_images_already_included_eV": 2.34}}], "agreement_of_the_functionals": {"shifts_whose_sign_they_agree_on": 7, "shifts_whose_sign_they_disagree_on": 0, "their_mean_span": "0.09 eV, or 11% of the shifts' mean size"}, "clean_face's_top_atoms'_binding_energies_in_r²SCAN_eV": ["O bonded to H and Si, 0.0 Å deep: 537.80", "O bonded to H and Si, 0.4 Å deep: 538.92", "O bonded to 2 Si, 2.8 Å deep: 538.15"], "structure": {"about": "In Å, with z along the outward normal. The atoms with lines are numbered, and the rest of the species and the slab's nearest atoms follow.", "cell_ang": [[12.048, 0.0, 0.0], [-0.184, 12.041, 0.0], [0.0, 0.0, 25.0]], "atoms": ["Al1 0.00 0.00 0.00", "O2 1.23 0.19 1.17", "C3 1.46 -0.39 2.46", "C4 2.31 0.57 3.27", "O5 1.01 0.11 -1.65", "O6 -0.71 1.47 -0.64", "C 2.11 -1.75 2.30", "H 2.47 0.18 4.28", "H 1.82 1.54 3.35", "H 3.28 0.70 2.79", "H 0.49 -0.52 2.96", "H 1.47 -2.41 1.71", "H 3.08 -1.63 1.81", "H 2.28 -2.22 3.27", "H 1.98 0.00 -1.65", "Si 0.30 1.66 -1.85", "O -0.86 -1.45 -0.18", "H 2.67 0.91 0.28", "H 2.82 -2.83 0.09", "O 1.48 2.75 -1.58", "O -0.29 1.77 -3.33", "O 3.28 1.10 -0.47", "O -1.14 -1.46 -2.84", "Si -0.87 -2.37 -1.49", "O 2.99 -3.49 -0.58", "Si 3.06 2.38 -1.45", "O 0.80 -1.03 -4.57", "O 2.48 -2.39 -2.95", "O 3.52 1.90 -2.95", "O 0.51 -3.25 -1.56"]}, "run_times": ["the ground state of a slab in VASP, in PBEsol and then r²SCAN and then HSE06, with its answer to a field (111 atoms): 1,516 s on 16 vCPUs (AMD EPYC).", "a core hole of a slab in VASP, in PBEsol and then r²SCAN and then HSE06, 6 runs (111 atoms): 407 to 741 s each on 16 vCPUs (AMD EPYC, Intel Xeon)."]}